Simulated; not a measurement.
{"formula": "ZnSnN2", "space_group": "I-42d", "property": "dielectric response", "method": {"name": "r²SCAN perturbation theory, at 0 K", "program": "dft", "known_error": "In our tests against measurements, in r²SCAN, electronic permittivities of main-group and closed-shell compounds were typically 4% too high (65 crystals), and static ones under 20 were 4% off (85, mostly measured at room temperature)."}, "notes": ["In our tests on crystals that have gaps under 1.5 eV and no Pb or Bi, the electronic permittivity was up to 40% off.", "The indices and the reflectance, at normal incidence, hold well below the gap and above the vibrations, and the polarisability is by Clausius and Mossotti's relation. A single permittivity is a mean over directions, and the single index and the reflectance follow from the mean electronic permittivity. The principal indices are listed lowest first, and the birefringence is their spread.", "Tensors have x along a and y in the plane of a and b, and a Born tensor is that of the atom at its site's listed position, with a row for each direction of the field.", "The listed frequencies are harmonic, at Γ and transverse, with each degenerate set given once. Stability away from Γ wasn't calculated.", "The static permittivity is for a cell that keeps its shape, so it leaves out any part from a piezoelectric strain.", "The values leave out spin–orbit coupling."], "caution": "Some of these results are doubtful; see the notes after them.", "structure": {"cell": {"a": 4.745, "c": 9.575}, "sites": [["Zn", "4a", 0, 0, 0], ["Sn", "4b", 0, 0, 0.5], ["N", "8d", 0.2468, 0.25, 0.125]], "relaxed_in": "r²SCAN", "starting_structure": "a calculated one from the Open Quantum Materials Database"}, "values": {"static_permittivity": 13.4, "electronic_permittivity": 8.26, "ionic_permittivity": 5.09, "refractive_index": 2.87, "principal_refractive_indices": [2.873, 2.874, 2.874], "birefringence": 0.001, "reflectance_below_the_gap": 0.234, "electronic_polarisability_Å3_per_formula_unit": 9.1, "static_permittivity_tensor": [[13.3, 0, 0], [0, 13.3, 0], [0, 0, 13.5]], "electronic_permittivity_tensor": [[8.26, 0, 0], [0, 8.26, 0], [0, 0, 8.26]], "born_charges_e": [{"site": "Zn", "mean": 2.14, "tensor": [[2.21, 0.16, 0], [-0.16, 2.21, 0], [0, 0, 2.02]]}, {"site": "Sn", "mean": 3.35, "tensor": [[3.22, -0.33, 0], [0.33, 3.22, 0], [0, 0, 3.6]]}, {"site": "N", "mean": -2.75, "tensor": [[-2.6, 0, 0], [0, -2.83, 0.32], [0, 0.23, -2.81]]}], "infrared_active_frequencies_cm-1": [142, 155, 178, 225, 437, 440, 521, 622, 635], "permittivity_that_each_adds": [0.0, 0.0, 0.02, 0.21, 1.81, 1.45, 1.02, 0.29, 0.29], "other_optical_frequencies_cm-1": [155, 270, 518, 561, 591, 662], "highest_polar_longitudinal_frequency_cm-1": 686}, "ground_state": {"method": "r²SCAN", "program": "dft", "energy_above_hull_meV_per_atom": 8, "magnetic_order": "none"}, "notes_on_the_results": {"notes": ["The k-mesh may be coarse for the vibrations. It wasn't refined further, since a small error in their forces would change the static permittivity by under 4%.", "The least direct gap is only 0.39 eV in r²SCAN, whose gaps are usually too narrow, so the electronic permittivity and the figures that follow from it may be too large. In our tests r²SCAN's ε∞ was 7% above measurement in GaAs, but 29% in Cu₂O, whose band edge has d states.", "Of the 5.09 that the ions add to the mean permittivity, 1.81 comes from the vibration at 437 cm⁻¹ (kinetic energy 91% N), 1.45 from that at 440 cm⁻¹ (89% N) and 1.02 from that at 521 cm⁻¹ (90% N). The lowest vibration that adds 0.1 or more is at 225 cm⁻¹ (58% Zn and 41% Sn), and adds 0.21. The polar vibrations' mean frequency, weighted by what each adds and taken over inverse squares, is 438 cm⁻¹.", "The lowest optical vibration's kinetic energy is 50% Zn and 44% Sn, and the highest one's 100% N.", "The remaining notes are on the crystal's structure and ground state.", "The crystal lies 8 meV per atom above another structure of this formula, one from the Materials Project in space group Pna2_1.", "In r²SCAN, a gap as narrow as this crystal's is often half the real one, or less."]}, "run_times": {"this_property": ["r²SCAN DFPT Γ-point phonons, permittivity and Born charges with their ground state (8 atoms, 400 k-points, further k-points of its own for the field's response): 32 s on 16 vCPUs (AMD EPYC)."]}}